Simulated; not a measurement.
{"formula": "Mg3ZnS4", "space_group": "P-43m", "property": "Raman spectrum", "method": {"name": "harmonic modes at Γ, from force constants, Born charges and Raman tensors by perturbation theory in r²SCAN, with Placzek's formula for a powder's areas at 532 nm and 300 K, off resonance", "program": "The DFT code, with our own scripts for the modes, their symmetries and their areas", "known_error": "In our tests on 40 insulators, half of 110 measured Raman lines were met within 1.4%, and nine in ten within 7%; the line of largest area was the one that is measured strongest in 8 of 10 crystals (whose spectra we took from memory), and no efficiency was set against a measured one."}, "notes": ["Strongest means of largest area. Widths aren't calculated, and a narrow line may stand taller.", "Only a few kinds of bond are examined in naming a mode's motion, so it may also stretch others.", "The remaining notes are on the crystal's structure and ground state.", "The gap in r²SCAN is typically 20 to 30% too narrow, by our tests."], "values": {"lines_allowed_by_symmetry": 6, "strongest_line_cm-1": 110, "strongest_line_percent_of_area": 56, "strongest_line_efficiency_1e-9_per_cm_per_sr": 19, "total_efficiency_1e-9_per_cm_per_sr": 34, "lines": [{"frequency_cm-1": 110, "symmetry": "T2", "area_percent_of_strongest": 100, "kinetic_energy_and_motion": "Zn 46%, S 30%, Mg 24%"}, {"frequency_cm-1": 257, "symmetry": "T2", "area_percent_of_strongest": 19, "kinetic_energy_and_motion": "S 62%, Zn 29%; stretches Zn–S"}, {"frequency_cm-1": 296, "symmetry": "E", "area_percent_of_strongest": 20, "kinetic_energy_and_motion": "S 100%"}, {"frequency_cm-1": 302, "symmetry": "A1", "area_percent_of_strongest": "<1", "kinetic_energy_and_motion": "S 100%; stretches Zn–S"}, {"frequency_cm-1": 341, "symmetry": "T2", "area_percent_of_strongest": 26, "kinetic_energy_and_motion": "Mg 55%, S 45%; stretches Mg–S"}, {"frequency_cm-1": 345, "symmetry": "T2", "area_percent_of_strongest": 13, "kinetic_energy_and_motion": "Mg 84%, S 16%; stretches Mg–S"}], "optical_modes_by_where_symmetry_allows_them": {"Raman": "A1 + E", "Raman and infrared": "4T2", "neither Raman nor infrared": "2T1"}, "mean_electronic_permittivity": 4.13}, "structure": {"cell": {"a": 5.594}, "sites": [["Mg", "3c", 0, 0.5, 0.5], ["Zn", "1a", 0, 0, 0], ["S", "4e", 0.2437, 0.2437, 0.2437]], "relaxed_in": "r²SCAN", "starting_structure": "a calculated one from the Alexandria database"}, "ground_state": {"method": "r²SCAN", "program": "dft", "energy_above_hull_meV_per_atom": 35, "magnetic_order": "none"}, "notes_on_the_results": {"notes": ["Polar modes are given at their transverse frequencies, with only the Raman area that is scattered within about 15 cm⁻¹ of those. Their longitudinal and oblique waves scatter at other frequencies, up to 423 cm⁻¹, and are left out of the lines, the total and the shares.", "A separate calculation of its harmonic spectrum, by frozen waves, found no imaginary mode at its own wavevectors."]}, "run_times": {"this_property": ["r²SCAN DFPT Γ-point phonons, permittivity and Born charges with their ground state (8 atoms, 54 k-points, further k-points of its own for the field's response): 38 s on 4 vCPUs (AMD EPYC).", "r²SCAN DFPT Raman tensors and χ⁽²⁾ with their ground state (8 atoms, 3×3×3 k-mesh, 5×5×5 k-mesh for the density and further k-points of its own for the field's response): 24 s on 16 vCPUs (AMD EPYC).", "Together these used 8.9 vCPU-minutes."]}}